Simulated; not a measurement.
{"guest": "F", "face": "C54-TiSi₂(131)", "about": "F on the face and between the atoms under it. That bears on whether it gathers at the face of a growing film of TiSi2, or is buried in it. The face was cut from the crystal with a = 4.81, b = 8.27, c = 8.54 Å, with Si and Ti outermost.", "coverage": "7 F atoms in the cell, or 9.5 on each nm². One goes under the face while the others stay on their sites.", "method": "Plane-wave PAW DFT in VASP 6.6.1, with its usual datasets at 450 eV. rev-vdW-DF2 made the structures, from the proposals of the learned potential PET-MAD. RPBE, BEEF-vdW and r²SCAN+rVV10 are single points on those, with all lengths scaled to each one's own lattice. The face is an ideal one, in a small cell with no other defect, and energies are electronic unless they say otherwise. The slab is Ti20Si40, 9.8 Å thick with its lowest 18 atoms held, in a cell of 0.74 nm² by 23.3 Å. Its k-mesh is 3×2 shifted for structures and 4×4 shifted for energies, which are extrapolated from a Gaussian smearing of 0.2 eV, and have a dipole correction. The slab's runs have no spin, and each state was tested for a magnet from one start in rev-vdW-DF2. Against rev-vdW-DF2's, lengths are +0.7% in RPBE, -0.1% in BEEF-vdW, -0.4% in r²SCAN+rVV10. A depth is measured from the surface that a ball of radius 4 Å traces as it rolls over the film's nuclei. An atom is on the face where that is negative, shallow down to 2.15 Å, and deep from there to 4.3 Å.", "search": "PET-MAD relaxed 64 layers on the lone atom's sites, and DFT 3 of them. The layer is the lowest whose atoms all stay apart and on the face. The atom that goes under is PET-MAD's most weakly bound, among those whose removal moves no other by over 0.9 Å, if there are any. PET-MAD relaxed 480 starts of that atom, on the face and under it, and found 80 minima that leave the other atoms on their sites. DFT relaxed the lowest few of each zone, and also started in up to three shallow holes where PET-MAD has no minimum. A zone's state is the lowest that ended there. Any structure in which whole planes of the film had slid was set aside, even if lower, since these values are for the unfaulted film. PET-MAD then tried 96 bands between near minima, and 48 pushes of the atom. A top is the highest saddle that DFT converged on the lowest route that was found between two states, and was followed down on both sides. A route may begin at any site on the face whose depth is less than −0.8 Å, since moves along the face are taken to be easier. A lower state or route may exist, and a hop this near the face needn't have the bulk's barrier. Last, as a test, each buried state with a film atom over 0.6 Å off its clean site was shaken at random, by about 0.08 Å an atom, and relaxed again. One such shake can miss an unstable state.", "known_errors": ["Our check against measurements, mostly quoted ones, had only lone atoms in pure metals, with no halogen and only two on a lattice site. It added the interstitials' zero-point energies. For the deepest H's energy against the enthalpy of solution in the bulk, in 14 cases (H), rev-vdW-DF2 was off by a mean 0.11 eV (24% of their mean size), and by 21% in the changes between them, which met our mark. The first figure is 42% in RPBE, 52% in BEEF-vdW and 23% in r²SCAN+rVV10. For the face's state against the deepest, beside the enthalpy of segregation, in 15 cases (C, S, Si and H), rev-vdW-DF2 was off by a mean 0.29 eV (23% of their mean size), and by 56% in the changes between them, which missed our mark. The first figure is 25% in RPBE, 25% in BEEF-vdW and 30% in r²SCAN+rVV10. Those on a lattice site were off by 0.70 eV (50%) and 0.75 eV (79%), against measurements that we had marked beforehand as weak.", "For the barriers against measured ones, most of which are of diffusion in the bulk and were set beside the inner hop's, in 15 cases (C, H, N and O), rev-vdW-DF2 was off by a mean 0.24 eV (18% of their mean size), and by 34% in the changes between them, which missed our mark. The first figure is 17% in RPBE, 19% in BEEF-vdW and 19% in r²SCAN+rVV10.", "In random samples, the differences between a case's states and tops moved by a mean 0.01 eV (1% of their mean size) and at most 0.10 eV, in 174 cases, with two more k-points each way in rev-vdW-DF2. Lone atoms' formation energies then moved by a mean 0.01 eV (1% of their mean size) and at most 0.14 eV, in 171 cases. The Bader charges' grid wasn't tested.", "Our DFT code, a second code with its own datasets, differed on the energies between states and tops by a mean 0.02 eV (1% of their mean size) and at most 0.14 eV, in 122 cases, and in r²SCAN+rVV10 by a mean 0.02 eV (1% of their mean size) and at most 0.15 eV, in 122 cases. It didn't repeat the formation energies.", "On lattice sites, a larger slab moved those differences in rev-vdW-DF2 by a mean 0.11 eV (13% of their mean size) and at most 0.53 eV, in 18 cases, and the formation energies by a mean 0.09 eV (5% of their mean size) and at most 0.59 eV, in 20 cases.", "Between the atoms, a larger slab moved those differences in rev-vdW-DF2 by a mean 0.08 eV (4% of their mean size) and at most 0.37 eV, in 9 cases, and the formation energies by a mean 0.05 eV (4% of their mean size) and at most 0.20 eV, in 9 cases.", "With three times the starts, on the same potential, 1 of 119 states and 1 of 15 tops were new or over 0.05 eV lower."], "states": {"on the face": {"mean_formation_energy_eV": {"from": "HF less ½ H2, in the gas", "rev-vdW-DF2": -1.36, "RPBE": -1.09, "BEEF-vdW": -1.31, "r²SCAN+rVV10": -1.47, "range": "0.38 eV, 29% of their mean size", "signs": "agree"}, "in_rev-vdW-DF2": {"depth_Å": -1.64, "height_over_the_clean_face's_outermost_atoms_Å": 1.6, "nearest_neighbours_Å": {"Si": [1.64]}, "nearest_other_guest_Å": 2.56, "bader_charge_e": -0.82, "largest_move_of_a_film_atom_Å": 0.3, "strain_energy_of_the_film_without_its_guests_on_the_structures_mesh_eV": 0.98, "wavenumbers_cm-1": "116 187 611", "it_and_its_neighbours_Å": "F 0.00 0.00 1.60; Si -0.21 -0.09 -0.02; F -2.93 -0.41 1.94; F -0.89 4.11 1.89; F 0.68 -3.57 1.15; F 2.11 4.38 1.57; F -4.08 2.86 1.19; F 2.15 -1.32 1.19"}}, "shallow": {"energy_over_that_on_the_face_eV": {"rev-vdW-DF2": 3.06, "RPBE": 3.33, "BEEF-vdW": 3.3, "r²SCAN+rVV10": 3.29, "range": "0.27 eV, 8% of their mean size", "signs": "agree"}, "in_rev-vdW-DF2": {"depth_Å": 1.38, "height_over_the_clean_face's_outermost_atoms_Å": -1.44, "nearest_neighbours_Å": {"Si": [1.84], "Ti": [2.09, 2.14]}, "nearest_other_guest_Å": 3.83, "bader_charge_e": -0.94, "largest_move_of_a_film_atom_Å": 0.62, "strain_energy_of_the_film_without_its_guests_on_the_structures_mesh_eV": 2.42, "wavenumbers_cm-1": "253 324 426", "it_and_its_neighbours_Å": "F 0.00 0.00 -1.44; Si -1.11 0.75 -2.70; Ti 0.57 -0.18 0.56; Ti 0.48 -1.51 -2.88; F 0.65 -0.25 2.33; F 2.38 4.23 1.99; F 4.02 -3.31 1.18; F 1.20 -4.23 1.62; F -0.80 3.16 1.23; F -3.01 -0.85 1.35"}}, "deep": {"energy_over_that_on_the_face_eV": {"rev-vdW-DF2": 3.21, "RPBE": 3.45, "BEEF-vdW": 3.5, "r²SCAN+rVV10": 3.41, "range": "0.29 eV, 9% of their mean size", "signs": "agree"}, "in_rev-vdW-DF2": {"depth_Å": 3.27, "height_over_the_clean_face's_outermost_atoms_Å": -3.74, "nearest_neighbours_Å": {"Si": [1.81], "Ti": [2.04, 2.09]}, "nearest_other_guest_Å": 5.22, "bader_charge_e": -0.94, "largest_move_of_a_film_atom_Å": 0.54, "strain_energy_of_the_film_without_its_guests_on_the_structures_mesh_eV": 2.68, "wavenumbers_cm-1": "200 313 476", "it_and_its_neighbours_Å": "F 0.00 0.00 -3.74; Si 1.01 0.75 -5.04; Ti -0.57 0.11 -1.78; Ti -0.67 -1.32 -5.22; F -2.74 3.91 2.11; F 3.33 -0.43 2.07; F 0.88 0.76 1.35; F -1.99 -0.17 1.76; F 0.15 -1.68 1.40; F 2.11 3.17 1.34"}}}, "barriers": {"rates": "By transition-state theory for one atom, at kT/h over the highest in free energy of the top and the two states, with no tunnelling or count of equivalent paths. Only that atom vibrates, harmonically and as in rev-vdW-DF2, with modes under 50 cm⁻¹ raised to that. At a top it has the two modes across its own motion.", "°C": [200, 300, 400], "from the face to the shallow state": {"route": "PET-MAD's route has 2 saddles, of which DFT tried the highest 1. DFT tried the tops of 2 routes.", "inward": {"barrier_eV": {"rev-vdW-DF2": 3.15, "RPBE": 3.33, "BEEF-vdW": 3.34, "r²SCAN+rVV10": 3.39, "range": "0.24 eV, 7% of their mean size"}, "rev-vdW-DF2_zero_point_change_to_the_top_eV": -0.01, "rev-vdW-DF2_prefactor_at_300_°C_per_s": "2.5e+12", "log10_rate_constant_per_s": {"rev-vdW-DF2": [-21.0, -15.2, -11.1], "RPBE": [-23.0, -16.8, -12.5], "BEEF-vdW": [-23.1, -16.9, -12.5], "r²SCAN+rVV10": [-23.6, -17.3, -12.9], "range": [2.6, 2.1, 1.8]}}, "outward": {"barrier_eV": {"rev-vdW-DF2": 0.09, "RPBE": 0.0, "BEEF-vdW": 0.04, "r²SCAN+rVV10": 0.1, "range": "0.10 eV, of values near zero"}, "rev-vdW-DF2_zero_point_change_to_the_top_eV": -0.02, "rev-vdW-DF2_prefactor_at_300_°C_per_s": "5.8e+12", "log10_rate_constant_per_s": {"rev-vdW-DF2": [12.0, 12.1, 12.3], "RPBE": [12.9, 12.9, 12.9], "BEEF-vdW": [12.5, 12.6, 12.6], "r²SCAN+rVV10": [11.9, 12.1, 12.2], "range": [1.0, 0.8, 0.7]}}, "top_in_rev-vdW-DF2": {"depth_Å": 1.36, "height_over_the_clean_face's_outermost_atoms_Å": -1.42, "nearest_neighbours_Å": {"Si": [1.82], "Ti": [2.08, 2.16]}, "nearest_other_guest_Å": 3.81, "bader_charge_e": -0.94, "largest_move_of_a_film_atom_Å": 0.61, "strain_energy_of_the_film_without_its_guests_on_the_structures_mesh_eV": 2.26, "wavenumbers_cm-1": "307 428", "it_and_its_neighbours_Å": "F 0.00 0.00 -1.42; Si -1.05 0.74 -2.72; Ti 0.67 -0.16 0.54; Ti 0.55 -1.49 -2.89; F 0.72 -0.24 2.31; F 2.44 4.23 1.98; F 4.10 -3.29 1.16; F 1.27 -4.22 1.60; F -0.73 3.16 1.23; F -2.72 -0.22 1.80"}, "minima_on_its_two_sides_in_rev-vdW-DF2": {"outer": {"is": "with a further guest on another site", "depth_Å": -1.25, "eV_against_the_top_on_the_structures_mesh": -2.52}, "inner": {"is": "shallow", "depth_Å": 1.38, "eV_against_the_top_on_the_structures_mesh": -0.07}}}, "from the shallow state to the deep state": {"route": "PET-MAD's route has 8 saddles, of which DFT tried the highest 4. DFT tried the tops of 3 routes.", "inward": {"no_single_barrier_or_rate": "In rev-vdW-DF2 on the structures' mesh, the route passes a minimum 2.45 eV under this state, at a depth of -1.2 Å, from which it has to climb 3.56 eV. That minimum would hold the atom, and the top's height wouldn't give the time that this way takes.", "top_over_this_state_eV": {"rev-vdW-DF2": 1.09, "RPBE": 0.84, "BEEF-vdW": 1.01, "r²SCAN+rVV10": 1.03, "range": "0.25 eV, 25% of their mean size"}}, "outward": {"no_single_barrier_or_rate": "In rev-vdW-DF2 on the structures' mesh, the route passes a minimum 2.62 eV under this state, at a depth of -1.2 Å, from which it has to climb 2.52 eV. That minimum would hold the atom, and the top's height wouldn't give the time that this way takes.", "top_over_this_state_eV": {"rev-vdW-DF2": 0.93, "RPBE": 0.73, "BEEF-vdW": 0.81, "r²SCAN+rVV10": 0.92, "range": "0.20 eV, 24% of their mean size"}}, "top_in_rev-vdW-DF2": {"depth_Å": 3.18, "height_over_the_clean_face's_outermost_atoms_Å": -3.52, "nearest_neighbours_Å": {"Si": [1.81, 2.09], "Ti": [2.14]}, "nearest_other_guest_Å": 5.33, "bader_charge_e": -0.97, "largest_move_of_a_film_atom_Å": 1.04, "strain_energy_of_the_film_without_its_guests_on_the_structures_mesh_eV": 3.57, "wavenumbers_cm-1": "276 284", "it_and_its_neighbours_Å": "F 0.00 0.00 -3.52; Si 0.31 -0.77 -5.13; Si -0.88 1.50 -2.37; Ti -1.38 -1.12 -2.32; F 2.91 -1.71 2.12; F -3.58 2.60 1.98; F 2.35 4.03 1.17; F -0.48 3.08 1.69; F 1.63 1.60 1.30; F -0.08 -1.77 2.31"}, "minima_on_its_two_sides_in_rev-vdW-DF2": {"outer": {"is": "with one of the film's atoms moved by over 1.5 Å", "depth_Å": 2.13, "eV_against_the_top_on_the_structures_mesh": -1.69}, "inner": {"is": "with one of the film's atoms moved by over 1.5 Å", "depth_Å": 3.34, "eV_against_the_top_on_the_structures_mesh": -0.54}}}}, "doubts": ["Some of these results are doubtful; see the notes after them."], "notes_on_the_results": {"doubts": ["The state on the face isn't the lowest that was found. A structure with one of the film's atoms moved by over 1.5 Å lies 0.23 eV lower, in rev-vdW-DF2 on the structures' mesh, and such structures weren't sought for themselves.", "The shallow state isn't the lowest that was found. A structure with one of the film's atoms moved by over 1.5 Å lies 1.15 eV lower, in rev-vdW-DF2 on the structures' mesh, and such structures weren't sought for themselves.", "The deep state isn't the lowest that was found. A structure with one of the film's atoms moved by over 1.5 Å lies 0.95 eV lower, in rev-vdW-DF2 on the structures' mesh, and such structures weren't sought for themselves.", "The top before the shallow state is mainly a motion of other atoms than the one that goes in, so its prefactors are rough.", "The top before the deep state is mainly a motion of other atoms than the one that goes in, so its prefactors are rough."]}, "run_times": ["rev-vdW-DF2 single points on a crystal at several volumes in VASP (6 atoms): 784 s on 16 vCPUs (AMD EPYC).", "RPBE single points on a crystal at several volumes in VASP (6 atoms): 281 s on 16 vCPUs (AMD EPYC).", "BEEF-vdW single points on a crystal at several volumes in VASP (6 atoms): 917 s on 16 vCPUs (AMD EPYC).", "r²SCAN+rVV10 single points on a crystal at several volumes in VASP (6 atoms): 1,004 s on 16 vCPUs (AMD EPYC).", "a search with the learned potential PET-MAD, 9 runs (60 to 67 atoms): 19 to 7,835 s each on 16 vCPUs (AMD EPYC, Intel Xeon).", "rev-vdW-DF2 relaxation of a slab in VASP, with the learned potential PET-MAD choosing the steps, 25 runs (60 to 67 atoms): 487 to 2,255 s each on 16 vCPUs (AMD EPYC, Intel Xeon).", "rev-vdW-DF2 single point on a slab in VASP, with Bader's charges by critic2, 9 runs (60 to 67 atoms): 597 to 2,653 s each on 16 vCPUs (AMD EPYC, Intel Xeon).", "RPBE, BEEF-vdW and r²SCAN+rVV10 single points on a slab in VASP, 6 runs (60 to 67 atoms): 2,307 to 5,603 s each on 16 vCPUs (AMD EPYC, Intel Xeon).", "rev-vdW-DF2 test for spin in VASP (60 atoms): 1,679 s on 16 vCPUs (Intel Xeon).", "rev-vdW-DF2 test for spin, force constants of a guest, and single point without it in VASP, 5 runs (67 atoms): 1,705 to 5,181 s each on 16 vCPUs (AMD EPYC).", "rev-vdW-DF2 search for a saddle in VASP, with the learned potential PET-MAD choosing the steps, 9 runs (67 atoms): 844 to 2,513 s each on 16 vCPUs (AMD EPYC, Intel Xeon).", "rev-vdW-DF2 relaxations from a saddle's two sides in VASP, with the learned potential PET-MAD choosing the steps, 3 runs (67 atoms): 1,905 to 4,010 s each on 16 vCPUs (AMD EPYC).", "rev-vdW-DF2 band between two minima in VASP, with the learned potential PET-MAD choosing the steps, 3 runs (67 atoms): 8,482 to 17,956 s each on 32 vCPUs (AMD EPYC, Intel Xeon).", "rev-vdW-DF2 relaxation of a molecule, and its single points in four functionals, in VASP, 2 runs (2 atoms): 132 to 278 s each on 16 vCPUs (AMD EPYC, Intel Xeon)."]}